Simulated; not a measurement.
{"material": "amorphous Sr₀.₇Y₀.₃O₁.₁₅ on Ge", "family": "amorphous insulators on silicon, germanium and other cubic channels", "design": {"channel": "Ge", "host": "Sr", "guest": "Y", "share": 0.3, "nitrogen": 0}, "what": "one cell of amorphous Sr₀.₇Y₀.₃O₁.₁₅", "formula": "Sr33Y14O54", "method": "Quenched from the melt with the learned potential PET-MAD, which also gave the vibrations, and relaxed with its cell in r²SCAN (our DFT code). The gap with vibrations is from one snapshot, so its difference from the gap at rest is noisy. A gap is at Γ. It passes over one filled level for every 20 anions, and up to as many empty ones that are spread over fewer than ten atoms. Our DFT code is version 0.2.0, and VASP is version 6.6.1, in our patched build r10. PET-MAD gives forces in two ways, as the gradient of its energy and by a quicker direct prediction, which needn't agree with it. This cell was quenched with the gradient, and the glasses in the method's own check against measurements with the direct forces. The optical permittivity is from r²SCAN in VASP.", "check_against_measurements": {"summary": "This method failed its check, against internal photoemission from one group on 12 channels and photoemission from seven groups on silicon. Between channels, a change in the insulator's conduction edge over the channel's valence edge was 0.68 eV off (root mean square), where 0.5 was allowed and predicting no change gives 0.70. A change of insulator was 0.69 eV off for electrons, against 0.64, and 0.87 for holes, against 0.92. Without silica, both were about twice as far off as predicting no change. Against internal photoemission, the conduction edges of insulators other than silica lay 0.5 eV too low on silicon, on average, and 0.5 eV too high on germanium. Barriers for holes were 0.7 eV too high on average, and Al₂O₃'s and HfO₂'s on silicon 0.9 to 2.3 eV too high. Nine of the alloy channels weren't compared, SiGe among them. The channel's gap, which the barrier for electrons subtracts, is unchecked, as are the density, the permittivity and the bonds.", "properties": {}}, "caveats": ["By our own rule, a cell is partly crystallised if its cations' strongest Bragg peak is over half a perfect crystal's. Glassy ones have 0.15 to 0.4 of it, and some lie between.", "The hybrid's gaps of these glasses can miss those of real films by about 2 eV either way. Silica's is 9.9 eV against a measured 8.9 (Afanas'ev and Stesmans, 2000)."], "quench_ps": 13.8, "partly_crystallised": false, "density_g_cm3": 4.574, "optical_permittivity_zz": 3.445, "gap_ev": {"r2scan": 3.234, "hse06": 4.162, "dielectric_dependent_pbe0": 5.228, "dielectric_dependent_pbe0_with_vibrations": 4.973}, "cations": {"Sr": {"anions_around": 5.424, "median_bond_angstrom": 2.517}, "Y": {"anions_around": 5.643, "median_bond_angstrom": 2.26}}, "largest_force_left_ev_angstrom": 0.162, "structure_from_learned_potential": {"lattice_angstrom": [[12.326, 0.0, 0.0], [0.0, 12.326, 0.0], [0.0, 0.0, 12.326]], "sites_fractional": [["Sr", 0.7033, 0.6842, 0.8839], ["Sr", 0.9687, 0.3786, 0.3651], ["Sr", 0.9906, 0.3966, 0.0235], ["O", 0.6815, 0.1349, 0.8882], ["Sr", 0.623, 0.8397, 0.5558], ["O", 0.5444, 0.6291, 0.9967], ["O", 0.3178, 0.6843, 0.7209], ["Sr", 0.7348, 0.5918, 0.5907], ["O", 0.1108, 0.8904, 0.9618], ["Y", 0.5008, 0.0646, 0.6577], ["O", 0.8809, 0.4608, 0.1786], ["Sr", 0.9549, 0.1838, 0.7822], ["Y", 0.7288, 0.3747, 0.1741], ["O", 0.0175, 0.9652, 0.402], ["O", 0.3864, 0.9718, 0.7694], ["Sr", 0.2409, 0.5762, 0.872], ["O", 0.294, 0.0197, 0.3034], ["Sr", 0.9226, 0.8859, 0.0519], ["Sr", 0.9354, 0.4163, 0.6557], ["Sr", 0.6988, 0.3236, 0.8244], ["Y", 0.1482, 0.9069, 0.306], ["Y", 0.8006, 0.1475, 0.0152], ["O", 0.6299, 0.9212, 0.3581], ["O", 0.8116, 0.2289, 0.175], ["O", 0.3328, 0.2797, 0.2875], ["O", 0.318, 0.723, 0.9817], ["O", 0.618, 0.3322, 0.3072], ["Y", 0.9726, 0.6484, 0.8168], ["Sr", 0.2438, 0.4263, 0.181], ["O", 0.8076, 0.1731, 0.4272], ["Y", 0.2036, 0.1675, 0.2199], ["Sr", 0.2787, 0.2753, 0.9319], ["Sr", 0.4753, 0.5945, 0.6453], ["O", 0.0857, 0.2149, 0.3377], ["Y", 0.2651, 0.1096, 0.7189], ["O", 0.1287, 0.4992, 0.3319], ["Sr", 0.6805, 0.095, 0.2918], ["Sr", 0.4105, 0.1261, 0.4207], ["O", 0.0876, 0.5183, 0.7631], ["Sr", 0.9267, 0.641, 0.1598], ["O", 0.5505, 0.0645, 0.1401], ["O", 0.7772, 0.7638, 0.1388], ["Sr", 0.1783, 0.6021, 0.607], ["O", 0.6094, 0.3541, 0.041], ["O", 0.336, 0.4807, 0.5414], ["O", 0.0599, 0.6221, 0.9967], ["O", 0.6021, 0.7249, 0.7223], ["Sr", 0.2839, 0.8562, 0.6154], ["Sr", 0.4508, 0.3349, 0.6428], ["Y", 0.6508, 0.8957, 0.114], ["O", 0.8737, 0.7952, 0.8765], ["O", 0.3129, 0.1945, 0.5689], ["Y", 0.422, 0.6818, 0.1186], ["Y", 0.767, 0.1133, 0.5872], ["Sr", 0.0592, 0.1188, 0.5207], ["O", 0.2822, 0.7942, 0.1993], ["O", 0.8698, 0.2921, 0.9248], ["Sr", 0.1125, 0.0801, 0.9943], ["Sr", 0.4506, 0.7953, 0.8432], ["O", 0.794, 0.0076, 0.1361], ["O", 0.5339, 0.6847, 0.4487], ["O", 0.7907, 0.7511, 0.4955], ["Y", 0.6961, 0.3312, 0.4767], ["O", 0.7992, 0.2645, 0.6676], ["Y", 0.5048, 0.4685, 0.9555], ["O", 0.5897, 0.4497, 0.5447], ["O", 0.9044, 0.0248, 0.6576], ["Sr", 0.9349, 0.0963, 0.2766], ["O", 0.8292, 0.4477, 0.4878], ["Sr", 0.4351, 0.8369, 0.3681], ["Sr", 0.7543, 0.9531, 0.8236], ["O", 0.8276, 0.5596, 0.7725], ["Sr", 0.5035, 0.0774, 0.9287], ["O", 0.1554, 0.9943, 0.6468], ["Sr", 0.9507, 0.843, 0.5359], ["O", 0.9222, 0.0485, 0.9264], ["O", 0.3553, 0.5759, 0.2457], ["O", 0.3366, 0.449, 0.0011], ["Sr", 0.0337, 0.9148, 0.7825], ["O", 0.3294, 0.1371, 0.059], ["O", 0.4191, 0.1965, 0.7877], ["Sr", 0.3779, 0.9628, 0.137], ["O", 0.1379, 0.2818, 0.0848], ["O", 0.6013, 0.8932, 0.9451], ["O", 0.0722, 0.7531, 0.2207], ["O", 0.2162, 0.7707, 0.441], ["Y", 0.1647, 0.7629, 0.0566], ["O", 0.5281, 0.4493, 0.7892], ["O", 0.0527, 0.3142, 0.5532], ["Sr", 0.4721, 0.5029, 0.3943], ["O", 0.5146, 0.8089, 0.1866], ["O", 0.6559, 0.996, 0.6658], ["Sr", 0.2181, 0.3435, 0.4622], ["O", 0.58, 0.1915, 0.5483], ["O", 0.4388, 0.9579, 0.5325], ["O", 0.147, 0.1761, 0.8272], ["Sr", 0.6954, 0.7448, 0.3273], ["O", 0.0931, 0.0214, 0.178], ["Y", 0.2046, 0.6568, 0.3113], ["Sr", 0.4804, 0.2464, 0.1583], ["O", 0.0425, 0.7428, 0.6829]]}, "structure_after_r2scan": {"lattice_angstrom": [[12.189, 1.04, 0.203], [1.04, 12.378, 0.749], [0.203, 0.749, 12.164]], "sites_fractional": [["Sr", 0.7432, 0.648, 0.9194], ["Sr", 0.9417, 0.4203, 0.3319], ["Sr", 0.938, 0.3692, 0.9837], ["O", 0.6165, 0.123, 0.9496], ["Sr", 0.6344, 0.8265, 0.5718], ["O", 0.618, 0.5777, 0.0696], ["O", 0.3375, 0.7034, 0.6999], ["Sr", 0.7825, 0.5749, 0.6407], ["O", 0.13, 0.8918, 0.9603], ["Y", 0.4541, 0.0561, 0.6193], ["O", 0.8736, 0.5023, 0.1249], ["Sr", 0.9065, 0.1708, 0.7692], ["Y", 0.7236, 0.426, 0.1621], ["O", 0.0231, 0.9663, 0.4024], ["O", 0.3466, 0.9813, 0.7455], ["Sr", 0.2965, 0.5701, 0.8559], ["O", 0.2704, 0.0091, 0.2947], ["Sr", 0.9406, 0.9205, 0.095], ["Sr", 0.0184, 0.4017, 0.6892], ["Sr", 0.6213, 0.3069, 0.7991], ["Y", 0.1488, 0.896, 0.2922], ["Y", 0.7548, 0.1791, 0.0262], ["O", 0.7316, 0.9584, 0.4703], ["O", 0.8361, 0.2738, 0.1367], ["O", 0.3015, 0.2603, 0.2475], ["O", 0.3847, 0.6758, 0.98], ["O", 0.709, 0.4449, 0.336], ["Y", 0.0205, 0.6377, 0.8307], ["Sr", 0.1946, 0.4383, 0.1261], ["O", 0.8092, 0.1831, 0.4404], ["Y", 0.1703, 0.1742, 0.2013], ["Sr", 0.2473, 0.3067, 0.8918], ["Sr", 0.512, 0.5935, 0.6604], ["O", 0.0561, 0.2416, 0.325], ["Y", 0.2064, 0.1578, 0.6852], ["O", 0.1135, 0.507, 0.2962], ["Sr", 0.6685, 0.1006, 0.3347], ["Sr", 0.3969, 0.1023, 0.371], ["O", 0.1529, 0.5037, 0.7602], ["Sr", 0.9572, 0.6614, 0.1168], ["O", 0.5284, 0.0514, 0.2165], ["O", 0.7998, 0.7972, 0.1657], ["Sr", 0.2048, 0.6282, 0.5946], ["O", 0.6034, 0.3364, 0.0809], ["O", 0.3099, 0.495, 0.4644], ["O", 0.1291, 0.6183, 0.9859], ["O", 0.6322, 0.6985, 0.7498], ["Sr", 0.2554, 0.886, 0.6132], ["Sr", 0.424, 0.3218, 0.5786], ["Y", 0.6513, 0.9204, 0.1374], ["O", 0.8937, 0.7621, 0.9114], ["O", 0.315, 0.1768, 0.533], ["Y", 0.4839, 0.7102, 0.1234], ["Y", 0.722, 0.0808, 0.5883], ["Sr", 0.0122, 0.1285, 0.5031], ["O", 0.315, 0.806, 0.1749], ["O", 0.8012, 0.2931, 0.8863], ["Sr", 0.1234, 0.0825, 0.9691], ["Sr", 0.4577, 0.7995, 0.8285], ["O", 0.7756, 0.0403, 0.1668], ["O", 0.5651, 0.6752, 0.4722], ["O", 0.8123, 0.7142, 0.5116], ["Y", 0.7379, 0.3398, 0.5094], ["O", 0.7422, 0.227, 0.6642], ["Y", 0.4959, 0.4852, 0.0058], ["O", 0.5783, 0.4219, 0.5788], ["O", 0.8605, 0.9887, 0.6866], ["Sr", 0.9154, 0.1246, 0.2695], ["O", 0.8688, 0.4267, 0.5383], ["Sr", 0.4194, 0.8088, 0.3817], ["Sr", 0.7491, 0.9489, 0.8527], ["O", 0.8956, 0.5371, 0.8146], ["Sr", 0.4606, 0.063, 0.8778], ["O", 0.1083, 0.0315, 0.668], ["Sr", 0.92, 0.854, 0.5323], ["O", 0.8865, 0.0478, 0.9334], ["O", 0.4001, 0.5837, 0.232], ["O", 0.3494, 0.4069, 0.0061], ["Sr", 0.0213, 0.904, 0.7969], ["O", 0.3135, 0.1256, 0.0123], ["O", 0.3759, 0.2166, 0.7479], ["Sr", 0.3842, 0.9695, 0.1344], ["O", 0.1183, 0.2947, 0.0582], ["O", 0.5394, 0.8695, 0.0027], ["O", 0.0989, 0.7572, 0.1989], ["O", 0.2307, 0.7534, 0.4215], ["Y", 0.2122, 0.7523, 0.0515], ["O", 0.504, 0.4798, 0.8339], ["O", 0.0965, 0.2728, 0.5746], ["Sr", 0.5153, 0.5183, 0.3938], ["O", 0.562, 0.8008, 0.2379], ["O", 0.6059, 0.9901, 0.7109], ["Sr", 0.2019, 0.3346, 0.4167], ["O", 0.5535, 0.1648, 0.502], ["O", 0.4369, 0.9301, 0.517], ["O", 0.0908, 0.2349, 0.8163], ["Sr", 0.7273, 0.6938, 0.3407], ["O", 0.0727, 0.0384, 0.1611], ["Y", 0.2376, 0.6162, 0.3178], ["Sr", 0.4531, 0.2273, 0.1009], ["O", 0.0597, 0.7498, 0.6877]]}, "run_times": ["r²SCAN and HSE06 on the channel's crystal in our DFT code (8 atoms): 44 s on 16 vCPUs (Intel Xeon).", "melt and quench of the insulator on the channel with PET-MAD, 10 runs (233 atoms): 493 to 1,026 s each on 16 vCPUs (AMD EPYC, Intel Xeon).", "r²SCAN relaxation of the stack in our DFT code, 10 runs (233 atoms): 293 to 1,273 s each on 16 vCPUs (AMD EPYC, Intel Xeon).", "melt, quench and vibrations of the glass with PET-MAD, on its energy's gradient, 6 runs (101 atoms): 2,826 to 2,893 s each on 4 vCPUs (AMD EPYC).", "r²SCAN relaxation of the glass in our DFT code, 6 runs (101 atoms): 146 to 767 s each on 16 vCPUs (AMD EPYC, Intel Xeon).", "levels of the glass in our DFT code, once with HSE06 and twice with dielectric-dependent PBE0, 6 runs (101 atoms): 266 to 1,046 s each on 16 vCPUs (AMD EPYC, Intel Xeon)."]}